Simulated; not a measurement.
{"formula": "Pt6CuZn3", "space_group": "P2_1/m", "property": "plasma frequency and Fermi velocity", "method": {"name": "r²SCAN", "program": "The DFT code and BoltzTraP2 26.3.1", "known_error": "In our tests on 28 metals, its plasma frequencies missed the measured ones by 13% in the median and were mostly too high, most of all in the magnets Fe and FeSn, at 1.7 and 2.6 times the measured."}, "notes": ["BoltzTraP2 interpolated the bands from 11522 irreducible k-points. The sums over the Fermi surface are at 300 K, without spin–orbit coupling. The plasma frequency is Drude's, unscreened. All electrons are taken to have one mean free path λ, which isn't calculated. Correlations that make electrons heavier are left out."], "values": {"plasma_frequency_eV": 3.09, "rms_fermi_velocity_1e5_m_per_s": 3.1, "resistivity_times_mean_free_path_1e-16_ohm_m2": 18.7, "lowest_plasma_frequency_eV": 2.55, "highest_plasma_frequency_eV": 3.47, "resistivity_times_mean_free_path_along_best_axis_1e-16_ohm_m2": 15.2, "resistivity_times_mean_free_path_along_worst_axis_1e-16_ohm_m2": 25.4}, "structure": {"cell": {"a": 7.262, "b": 4.447, "c": 9.552, "beta": 111.56}, "sites": [["Pt", "2e", 0.0373, 0.25, 0.4236], ["Pt", "2e", 0.2411, 0.25, 0.0146], ["Pt", "2e", 0.3466, 0.25, 0.3267], ["Pt", "2e", 0.4298, 0.25, 0.6363], ["Pt", "2e", 0.6486, 0.25, 0.2127], ["Pt", "2e", 0.8336, 0.25, 0.8246], ["Cu", "2e", 0.5371, 0.25, 0.9257], ["Zn", "2e", 0.1311, 0.25, 0.7224], ["Zn", "2e", 0.7267, 0.25, 0.5219], ["Zn", "2e", 0.9489, 0.25, 0.1214]], "relaxed_in": "r²SCAN", "starting_structure": "a calculated one from the Alexandria database"}, "ground_state": {"method": "r²SCAN", "program": "dft", "energy_above_hull_meV_per_atom": 63, "magnetic_order": "none"}, "notes_on_the_results": {"notes": ["The plasma frequency is 3.47 eV along b, 3.17 along a and 2.55 normal to the ab plane, with a root mean square of 3.09. On their own k-mesh, these sums have 0.54 states per eV and atom at the Fermi level.", "The resistivity times λ is 15.2 × 10⁻¹⁶ Ω m² along b, 18.0 at 10° from the normal to the bc plane and 25.4 at 10° from c, with a harmonic mean of 18.7."]}, "run_times": {"this_property": ["r²SCAN single point with band energies, 36 runs (20 atoms, 168 k-points): from 14 s (bands at 80 k-points) to 4.0 min (bands at 641 k-points) on 16 vCPUs, summing to 47 min.", "BoltzTraP2, band interpolation and Boltzmann transport, 4 runs (20 atoms, 10 bands): from 6 s (80 irreducible k-points) to 16 s (1,492 irreducible k-points) on 4 vCPUs (AMD EPYC), summing to 37 s.", "BoltzTraP2, band interpolation and Boltzmann transport, 2 runs (20 atoms, 10 bands): 42 s (4,139 irreducible k-points) and 6.3 min (11,522 irreducible k-points) on 32 vCPUs.", "Together these used 16 vCPU-hours."]}}